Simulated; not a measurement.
{"formula": "Mg5HfIn6", "space_group": "Immm", "property": "plasma frequency and Fermi velocity", "method": {"name": "r²SCAN", "program": "The DFT code and BoltzTraP2 26.3.1", "known_error": "In our tests on 28 metals, its plasma frequencies missed the measured ones by 13% in the median and were mostly too high, most of all in the magnets Fe and FeSn, at 1.7 and 2.6 times the measured."}, "notes": ["BoltzTraP2 interpolated the bands from 901 irreducible k-points. The sums over the Fermi surface are at 300 K, without spin–orbit coupling. The plasma frequency is Drude's, unscreened. All electrons are taken to have one mean free path λ, which isn't calculated. Correlations that make electrons heavier are left out."], "structure": {"cell": {"a": 4.471, "b": 8.799, "c": 13.495}, "sites": [["Mg", "2a", 0, 0, 0], ["Mg", "4i", 0, 0, 0.3309], ["Mg", "4j", 0.5, 0, 0.1634], ["Hf", "2d", 0.5, 0, 0.5], ["In", "4h", 0, 0.2435, 0.5], ["In", "8l", 0, 0.2549, 0.1664]], "relaxed_in": "r²SCAN", "starting_structure": "a calculated one from the Alexandria database"}, "values": {"plasma_frequency_eV": 5.26, "rms_fermi_velocity_1e5_m_per_s": 7.64, "resistivity_times_mean_free_path_1e-16_ohm_m2": 14.5, "lowest_plasma_frequency_eV": 4.81, "highest_plasma_frequency_eV": 5.55, "resistivity_times_mean_free_path_along_best_axis_1e-16_ohm_m2": 13.1, "resistivity_times_mean_free_path_along_worst_axis_1e-16_ohm_m2": 16.7}, "ground_state": {"method": "r²SCAN", "program": "dft", "energy_above_hull_meV_per_atom": 27, "magnetic_order": "none"}, "notes_on_the_results": {"notes": ["The plasma frequency is 5.55 eV along a, 5.38 along c and 4.81 along b, with a root mean square of 5.26. On their own k-mesh, these sums have 0.40 states per eV and atom at the Fermi level.", "The resistivity times λ is 13.1 × 10⁻¹⁶ Ω m² along a, 14.0 along c and 16.7 along b, with a harmonic mean of 14.5."]}, "run_times": {"this_property": ["r²SCAN single point with band energies, 7 runs (12 atoms, 189 k-points): from 9 s (bands at 60 k-points) to 37 s (bands at 901 k-points) on 16 vCPUs (AMD EPYC), summing to 2.6 min.", "BoltzTraP2, band interpolation and Boltzmann transport, 4 runs (12 atoms, 6 bands): from 6 s (60 irreducible k-points) to 11 s (901 irreducible k-points) on 4 vCPUs (AMD EPYC), summing to 31 s.", "Together these used 44 vCPU-minutes."]}}